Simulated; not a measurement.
{"formula": "SrIn2SnBi2", "space_group": "Pmc2_1", "property": "band gap", "method": {"name": "HSE06, without phonons or spin–orbit coupling, but for the values that name the coupling", "program": "dft", "known_error": "In our tests HSE06 closed several narrow gaps, of up to 0.3 eV, and an optical one of 0.75 eV. A zero can also be false where the real crystal has a lower symmetry."}, "caution": "The crystal's structure or ground state is in some doubt; see the notes after the results.", "values": {"band_gap_eV": 0.0, "band_gap_with_spin_orbit_eV": 0.0}, "structure": {"cell": {"a": 4.743, "b": 10.766, "c": 7.616}, "sites": [["Sr", "2a", 0, 0.1083, 0], ["In", "2a", 0, 0.3175, 0.3474], ["In", "2b", 0.5, 0.416, 0.0801], ["Sn", "2b", 0.5, 0.1968, 0.6851], ["Bi", "2a", 0, 0.3824, 0.7396], ["Bi", "2b", 0.5, 0.0969, 0.3164]], "relaxed_in": "r²SCAN+rVV10", "starting_structure": "a calculated one from the Alexandria database"}, "ground_state": {"method": "r²SCAN+rVV10", "program": "dft", "energy_above_hull_meV_per_atom": 144, "band_gap_eV": 0.0, "band_gap_with_spin_orbit_eV": 0.0, "magnetic_order": "none"}, "notes_on_the_results": {"notes": ["When HSE06 is made self-consistent with spin–orbit coupling, there is still no gap.", "The remaining notes are on the crystal's structure and ground state.", "The crystal's relaxation moved far from the starting structure."]}, "run_times": {"this_property": ["HSE06 single point with band energies (12 atoms, 54 k-points, bands at 9 k-points): 49 s on 16 vCPUs (AMD EPYC).", "r²SCAN+SOC single point with band energies (12 atoms, 105 k-points, with a search for the band edges over many further k-points): 69 s on 16 vCPUs (AMD EPYC).", "HSE06+SOC single point with band energies (12 atoms, 54 k-points, bands at 4 k-points): 12 min on 16 vCPUs (Intel Xeon).", "r²SCAN single point (12 atoms, 45 k-points): 27 s on 4 vCPUs (Intel Xeon).", "r²SCAN single point (12 atoms, 240 k-points): 13 s on 16 vCPUs (AMD EPYC).", "r²SCAN single point with band energies (12 atoms, 120 k-points, bands at 138 k-points): 21 s on 16 vCPUs (AMD EPYC).", "Together these used 3.9 vCPU-hours."]}}